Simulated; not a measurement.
{"what": "The passage of one Ga atom through monolayer h-BN with a divacancy.", "series": ["Metals through monolayer h-BN with a divacancy (the metal changes)", "Ga through openings in monolayer h-BN (the opening changes)", "Ga through sheets with a divacancy (the sheet changes)"], "method": "Plane-wave PAW DFT in our DFT code, with a smooth cutoff about 510 eV, Gaussian smearing of 0.01 eV, a dipole correction and a search for lower electronic states at each minimum and top. Structures, and every value that names no other method, are from r²SCAN+rVV10 on Γ alone, at its own lattice constant. The values of HSE06+rVV10, rev-vdW-DF2, RPBE are single points at those structures, and not their own minima or saddles. HSE06's rVV10 has our DFT code's own fitted damping. RPBE has no dispersion. The periodic cell is neutral, with one guest, and the sheet free-standing, with no substrate, metal film or field. Energies are static, with no zero-point or thermal terms, and with collinear spin and no spin–orbit coupling.", "search": "The learned potential PET-MAD-S 1.6 proposed the structures: it dropped the atom on up to ten spots of each face (or of one, where they're alike) and put it at 16 random places in the sheet, all within 2.5 Å of the defect's middle. The minima and tops given here were then relaxed in r²SCAN+rVV10, with every atom free and the cell fixed, the tops by a climbing elastic band. The atom was also dropped into the widest channel in r²SCAN+rVV10 itself. The path is the lowest over all those hops, which may be joined through copies by symmetry. Hops that looked far lower than the highest weren't climbed. No path was tried on which the atom stays behind in place of one of the sheet's, so a lower route may exist.", "lab_check": "The barriers are unchecked, as we found no measured one for a metal's passage through a known opening. Against related measurements, mostly on supported sheets or bulk crystals, r²SCAN+rVV10 missed two of our marks. Taking a top under the free atom's energy plus 0.3 eV as passable, it gave 4 of 5 reported outcomes (3 of them inferred with DFT's help), but not the only one that was blocked, Au at bilayer silica. For K on graphene it gave a binding 46% (0.46 eV) stronger, and a height just over 7% lower, than those on graphite, against marks of 25% and 7%. It met our marks on 6 bond lengths in graphene's holes (1.2% off on average; 4 are EXAFS fits of N-doped carbon powders) and on adatoms' sites and magnetism (5 of 6 right, but not Co's site).", "known_errors": "The search can miss a lower path or minimum. A second one, with other random starts and twice the effort, moved 5 of 58 random cases' barriers by over 0.1 eV: one down by 0.4 eV (53%), and four up by 8 to 14%. Another learned potential led DFT to a barrier over 0.1 eV lower in 2 of 27 (by 4 to 5%), and to such a deeper minimum in 1 of 28 (by 7% of its binding). Cells about twice as large moved 10 barriers by 0.05 eV on average (1.5% of their mean, but 45% of the smallest), and their binding energies by up to 7%, though the cases that depend most on the k-mesh weren't among them. In 4 cases VASP, on the same structures, differed by up to 0.02 eV in the barrier (at most 8%) and up to 0.13 eV in the binding energy (29% of that one).", "definitions": "A minimum counts if the guest has pulled none of the sheet's atoms from its place and lies within 3.3 Å of the defect's axis, or else only where no other was found. A landing is the lowest such one that an atom dropped from that side relaxed into, which can lie within the sheet, or at which the proposed paths stopped at over 0.5 Å from the middle on that side, if the way from there has the same top. A barrier is the path's top over that landing, so it leaves out the energy to get away again afterwards. The binding energy is the free atom's and the empty sheet's, less that of the deepest minimum that counts, which needn't lie on the path. A height is over the sheet's middle plane, as that lies about the atom. The solid metal is α-Ga.", "empty_sheet": {"cell": "B35N35", "unstrained_lattice_constant_A": 2.499, "faces_are_alike": true, "widest_straight_channel_radius_to_the_nuclei_A": 1.9, "buckling_A": 0.02, "cell_moment_muB": {"r²SCAN+rVV10": 0.0, "HSE06+rVV10": 0.0, "rev-vdW-DF2": 0.0, "RPBE": 0.0}, "highest_filled_and_lowest_empty_level_from_the_upper_vacuum_eV": {"r²SCAN+rVV10": [-6.04, -4.43], "HSE06+rVV10": [-6.59, -4.02]}, "about": "This is the lowest form that was found from starts near the plain cut. One whose atoms have hopped to other sites could be lower.", "largest_move_as_the_opening_relaxed_A": 0.24}, "free_atom_moment_muB": {"r²SCAN+rVV10": 1.0, "HSE06+rVV10": 1.0, "rev-vdW-DF2": 1.0, "RPBE": 1.0}, "outcome": "From above the atom relaxes as far as it does from below, so no barrier was found on the way in. What holds it back is the depth of its minimum. Another drop stopped further out, at a height of 0.7 Å and 0.3 eV higher in r²SCAN+rVV10, and the hop in from there wasn't climbed. In r²SCAN+rVV10 the opening holds the atom 6.4 eV more tightly than the perfect sheet does, so getting away costs more than passing.", "energies": {"barrier_from_above_eV": {"r²SCAN+rVV10": 0.0}, "binding_energy_eV": {"r²SCAN+rVV10": 6.72, "HSE06+rVV10": 6.85, "rev-vdW-DF2": 6.02, "RPBE": 5.28}, "deepest_minimum_over_the_solid_metal_eV": {"r²SCAN+rVV10": -3.69}, "deepest_minimum_over_an_adatom_on_the_perfect_sheet_eV": {"r²SCAN+rVV10": -6.39, "HSE06+rVV10": -6.54, "rev-vdW-DF2": -5.71, "RPBE": -5.35}}, "agreement": {"binding_energy": "The 4 functionals span 1.57 eV (23% of r²SCAN+rVV10's value), and agree on the sign."}, "landing_from_above": {"height_A": 0.01, "nearest_neighbours_A": {"N": [1.84, 1.84], "B": [2.14, 2.14]}, "guest_hirshfeld_moment_muB": 0.23, "guest_bader_charge_e": 1.09, "largest_move_of_a_sheet_atom_A": 0.42, "cell_moment_muB": {"r²SCAN+rVV10": 1.0, "HSE06+rVV10": 1.0, "rev-vdW-DF2": 1.0, "RPBE": 1.0}, "highest_filled_and_lowest_empty_level_from_the_upper_vacuum_eV": {"r²SCAN+rVV10": [-4.27, -2.79], "HSE06+rVV10": [-4.65, -2.69]}}, "structures": {"about": "Cartesian positions in Å, from r²SCAN+rVV10, of the guest and of 24 of the sheet's atoms about its way.", "cell": [[14.996, 0.0, 0.0], [-7.498, 12.987, 0.0], [0.0, 0.0, 14.0]], "empty": ["B -1.95 2.53 0.00", "N -0.71 1.88 0.00", "N -1.90 3.98 0.00", "B 1.90 -3.95 0.00", "B 0.79 -1.63 0.00", "N 1.93 -2.51 0.00", "B 1.81 0.13 0.00", "N 3.14 -0.41 0.00", "B 0.60 2.41 0.00", "N 1.81 1.63 0.00", "B -0.63 4.66 0.00", "N 0.61 3.90 0.00", "B 3.19 -1.84 0.00", "B 4.37 0.33 0.00", "B 3.07 2.43 0.00", "N -4.39 -0.34 0.00", "B -4.35 -1.78 0.00", "N -3.07 -2.48 0.00", "B -3.17 0.42 0.00", "N -1.98 -0.32 -0.01", "N -3.20 1.85 0.00", "B -0.57 -3.87 0.00", "B -1.79 -1.72 0.00", "N -0.51 -2.38 0.00"], "landing_from_above": ["Ga -0.18 0.11 0.01", "B -1.83 2.52 -0.13", "N -0.56 1.89 -0.25", "N -1.86 3.98 -0.12", "B 1.86 -3.97 -0.09", "B 0.57 -1.89 -0.24", "N 1.85 -2.51 -0.14", "B 1.92 0.45 0.25", "N 3.10 -0.34 0.16", "B 0.65 2.60 -0.12", "N 1.90 1.86 0.02", "B -0.62 4.71 -0.12", "N 0.65 4.03 -0.11", "B 3.09 -1.79 0.01", "B 4.37 0.37 0.10", "B 3.16 2.56 0.00", "N -4.38 -0.38 0.12", "B -4.39 -1.82 0.12", "N -3.17 -2.58 0.11", "B -3.10 0.33 0.14", "N -1.92 -0.46 0.27", "N -3.08 1.78 0.00", "B -0.64 -4.01 0.00", "B -1.93 -1.86 0.14", "N -0.66 -2.58 0.00"]}, "run_times": ["relaxation with r²SCAN+rVV10 in our DFT code (2 atoms): 4 s on 8 vCPUs (AMD EPYC).", "starting structures, relaxed by the learned potential PET-MAD-S 1.6 (70 atoms): 67 s on 4 vCPUs (AMD EPYC).", "r²SCAN+rVV10 relaxations in our DFT code, with searches for lower electronic states, 22 runs (70 to 71 atoms): 45 to 178 s each on 16 vCPUs (AMD EPYC).", "a search for resting places and paths, by the learned potential PET-MAD-S 1.6 (71 atoms): 84 s on 8 vCPUs (AMD EPYC).", "single points in our DFT code, with searches for lower electronic states, by r²SCAN+rVV10, rev-vdW-DF2, RPBE, 3 runs (1 to 71 atoms): 96 to 297 s each on 16 vCPUs (AMD EPYC).", "HSE06+rVV10 single point in our DFT code, started from r²SCAN+rVV10's, with searches for lower electronic states, 3 runs (1 to 71 atoms): 21 to 30 s each on one H200.", "r²SCAN+rVV10 relaxation of the solid metal in our DFT code (4 atoms): 29 s on 8 vCPUs (Intel Xeon)."]}